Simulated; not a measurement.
{"formula": "Pd2MnGe", "space_group": "Fm-3m", "property": "surface energy and work function", "of": {"face": "(1 1 0)", "termination": "Pd2MnGe, with Pd2MnGe at 2.19 Å beneath it as cut"}, "method": {"name": "r²SCAN on a slab", "program": "dft", "known_error": "In our r²SCAN tests on four faces of Fe and Ni, work functions were 0.25 to 1.0 eV too low, and Fe's mean surface energy matched measurement; other magnets' are untested."}, "notes": ["The slab was started in the crystal's magnetic order, and no other was tried at the face.", "The surface stress is rough: in our test on one face of a metal, it went from 0.8 to 1.9 N/m with the mesh and the thickness.", "The moments are sizes, for each element's outermost atoms, however deep those lie. Each is within a sphere whose radius is about 0.4 of its atom's shortest bond, so a change in that bond at the face changes the value by that alone.", "The cut breaks 14.8 Mn–Ge (3.09 Å), 14.8 Pd–Ge (2.68 Å), 14.8 Pd–Mn (2.68 Å) and 14.8 Pd–Pd (3.09 Å) bonds per nm², for the two new faces together.", "The slab is bare and stoichiometric. A learned potential (PET-OMat) chose its cut and starting positions, from which r²SCAN relaxed it. A reconstruction may have been missed, and no other thickness was tried.", "The remaining notes are on the crystal's structure and ground state.", "r²SCAN can give a metal moments that are too large, or that the real one lacks, and can choose the wrong order."], "values": {"surface_energy_J_per_m2": 1.07, "work_function_eV": 4.52, "tensile_surface_stress_averaged_over_directions_N_per_m": 2.4, "outer_atoms_move_out_from_slab_middle_A": {"Pd": -0.12, "Mn": 0.1, "Ge": 0.0}, "moment_within_spheres_of_topmost_atoms_μB": {"Mn": 4.34}, "their_moment_within_spheres_in_the_crystal_μB": {"Mn": 4.11}}, "structure": {"cell": {"a": 6.187}, "sites": [["Pd", "8c", 0.25, 0.25, 0.25], ["Mn", "4a", 0, 0, 0], ["Ge", "4b", 0.5, 0.5, 0.5]], "relaxed_in": "r²SCAN", "starting_structure": "a calculated one from the Materials Project", "slab": {"atoms": 20, "thickness_A": 10.9, "surface_cell": {"a": 4.37, "b": 6.19, "gamma": 90.0}}}, "ground_state": {"method": "r²SCAN", "program": "dft", "energy_above_hull_meV_per_atom": 63, "magnetic_order": "ferromagnetic"}, "run_times": {"this_property": ["The learned potential PET-OMat, first guess at the structure, which DFT may not use (4 atoms): 9 s on 4 vCPUs (Intel Xeon).", "The learned potential PET-OMat, screening and relaxations of candidate slabs, 3 runs (at most 96 atoms): from 35 s (1 face) to 2.0 min (8 faces) on 16 vCPUs (AMD EPYC), summing to 3.4 min.", "r²SCAN relaxation in a fixed cell (20 atoms, 54 k-points, spin-polarised, cell with vacuum, 4 steps): 75 s on 4 vCPUs (Intel Xeon 6975P-C).", "r²SCAN relaxation in a fixed cell, 4 runs (spin-polarised, cell with vacuum): from 24 s (12 atoms, 81 k-points, 5 steps) to 84 s (32 atoms, 45 k-points, 5 steps) on 16 vCPUs, summing to 3.6 min.", "r²SCAN single point, 6 runs (spin-polarised): from 80 s (4 atoms, 3,211 k-points) to 6.6 min (24 atoms, 104 k-points, cell with vacuum) on 4 vCPUs, summing to 17 min.", "r²SCAN single point, 4 runs (spin-polarised): from 23 s (12 atoms, 169 k-points, cell with vacuum) to 1.7 min (32 atoms, 91 k-points, cell with vacuum) on 16 vCPUs (AMD EPYC), summing to 3.8 min.", "Together these used 4.1 vCPU-hours.", "These runs were for 5 cuts of its faces together."]}}